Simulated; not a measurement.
{"formula": "AgAuF4", "space_group": "I4/mcm", "property": "relaxed structure and formation energy", "method": {"name": "r²SCAN", "program": "our DFT code", "known_error": "On oxides and halides in our tests, it missed measured formation enthalpies by 0.07 eV per atom and volumes by 1% on average. Its competing phases and elements may have used any of our builds. Put on one zero, their energies agreed within 0.13 meV per atom in nine of ten, but about one magnetic run in fifty ended in another state."}, "notes": ["A learned potential took the relaxation's first steps, and DFT finished it. No distortion of lower symmetry was looked for, except any that an order of spins or orbitals brings, so the crystal may be unstable against one.", "The values with spin–orbit coupling rest on a further run, with no atom moved. All the others leave it out. In our tests on six compounds, our DFT code and VASP differed by 0.01 eV per atom on average in the coupling's effect on the formation energy.", "The hull is built from a list of measured and predicted phases of these elements, in the same method. Most of those were relaxed by a learned potential and then loosely by DFT, which in a few left the potential's cell as it was.", "In our tests the cohesive energies of 22 transition metals missed by 0.4 eV per atom on average, and a compound carries its elements' errors in proportion.", "The formation energy is relative to fcc Ag, fcc Au and F₂ molecules.", "Our list of phases has no other structure of this formula, so none was compared.", "r²SCAN puts Cu's and Ag's filled d levels too high, so such a compound's gap is typically 1 to 2 eV too narrow, and can close."], "values": {"formation_energy_eV_per_atom": -1.29, "energy_above_hull_meV_per_atom": 0, "cohesive_energy_eV_per_atom": 2.92, "band_gap_eV": 1.28, "gap_is_direct": false, "least_direct_gap_eV": 1.36, "density_g_per_cm3": 7.17, "volume_Å3_per_atom": 14.71, "magnetic_order": "none", "formation_energy_with_spin_orbit_eV_per_atom": -1.307, "band_gap_with_spin_orbit_eV": 1.25, "least_direct_gap_with_spin_orbit_eV": 1.25, "dimensions_of_bonding": 3, "is_polar": false, "nearest_neighbours_Å": {"Au–F": 1.95, "Ag–F": 2.5}, "neighbours": {"Ag": "8 F at 2.50 Å [AgF₈ square antiprism]", "Au": "4 F at 1.95 Å [AuF₄ square]", "F": "1 Au at 1.95 Å and 2 Ag at 2.50 Å"}, "shortest_distances_of_other_pairs_Å": {"Ag–Au": 3.93}, "lowest_mixture_of_other_formulas": [{"formula": "AgAuF5", "space_group": "P-1", "share_of_atoms": 0.778, "formation_energy_eV_per_atom": -1.262, "structure_is_by_analogy": true}, {"formula": "AgF2", "space_group": "Pbca", "share_of_atoms": 0.167, "formation_energy_eV_per_atom": -1.328, "structure_is_from": "the Materials Project"}, {"formula": "Au", "share_of_atoms": 0.056}], "energy_above_that_mixture_meV_per_atom": -87}, "measured": ["Measured at an unlisted temperature: a = 5.791 Å and c = 10.817 Å (Graudejus et al., Inorganic Chemistry, 2000; COD 4331391). The relaxed volume is 2.7% smaller. In the measured cell, the relaxed fractional coordinates put every atom within 0.10 Å of its measured place. One Au atom's 4 nearest F in the measured crystal lie at a mean of 1.88 Å, and in the relaxed one the same atoms lie at a mean of 1.95 Å. Either the calculation or the measurement may be at fault, since published coordinates are often much less sure than the cell.", "Measured: volume 15.12 Å³/atom (diffraction)."], "structure": {"cell": {"a": 5.731, "c": 10.746}, "sites": [["Ag", "4a", 0, 0, 0.25], ["Au", "4d", 0, 0.5, 0], ["F", "16l", 0.1709, 0.6709, 0.1277]], "relaxed_in": "r²SCAN", "before_relaxation": {"source": "a measured one from the Crystallography Open Database", "space_group": "I4/mcm", "cell": {"a": 5.791, "c": 10.817}, "sites": [["Ag", "4a", 0, 0, 0.25], ["Au", "4d", 0, 0.5, 0], ["F", "16l", 0.1674, 0.6674, 0.1196]]}}, "notes_on_the_results": {"notes": ["Through its 8 F, Ag shares edges with 4 Ag, and corners with 8 Au. Through its 4 F, Au shares corners with 8 Ag.", "The relaxed crystal is itself among the listed phases, one from the Materials Project, and the Materials Project or the COD lists a sample in its space group.", "No moments survive from a start with parallel spins.", "The band gap is indirect, from the zone-boundary point k = (0.5, 0.5, 0) to Γ. The least direct gap lies at Γ. Here k is in the reciprocal axes of the conventional cell."]}, "run_times": {"relaxation_and_ground_state": ["Our DFT code, r²SCAN single point, 2 runs (12 atoms): 6 s (32 k-points) and 10 s (75 k-points, spin-polarised) on 4 vCPUs (AMD EPYC).", "Our DFT code, r²SCAN relaxation (12 atoms, 75 k-points, 6 steps): 13 s on 4 vCPUs (AMD EPYC).", "Our DFT code, r²SCAN relaxation (12 atoms, 245 k-points, 2 steps): 6 s on 16 vCPUs (AMD EPYC).", "Our DFT code, r²SCAN single point with band energies, 2 runs (12 atoms, 75 k-points): 7 s (bands at 8 k-points) and 9 s (bands at 39 k-points) on 4 vCPUs (AMD EPYC).", "Our DFT code, r²SCAN+SOC single point with band energies (12 atoms, 32 k-points, bands at 9 k-points): 14 s on 4 vCPUs (AMD EPYC).", "Together these used 5.5 vCPU-minutes."]}}